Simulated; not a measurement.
{"formula": "Ba4Te3S", "space_group": "Pmmm", "property": "orbital make-up of the electronic states", "method": {"name": "r²SCAN+rVV10, with Löwdin's projections of the states", "program": "our DFT code", "known_error": "In our tests on 61 crystals, our DFT code and VASP agreed within 0.05 eV on a centre and 1 point on a share nine times in ten, but another choice of orbitals often changes a share by 10 to 60% of itself, and typically moves a centre by 0.1 eV, or by 0.3 for an early metal's d and 0.7 for a metal's p."}, "notes": ["Our DFT code projects the states on free atoms' orbitals, made orthogonal by Löwdin's method, and our own script averages over energy, so counts and shares are approximate.", "A shell's centre is the mean energy of the middle 80% of its filled states, over all its element's atoms, and its marks are the means around their 10% and 90% points. Its count includes its share of the bonds, so a formally empty shell has one too.", "Energies are from the valence-band top, and states are counted down to −17 eV. A shell may have gaps between its marks, so its centre is a mean and needn't be a level. Weight in a distant band can pull a mark far out, and the centre too.", "The shares of the highest filled and the lowest empty state are means over any states that are degenerate with them. Those within 0.3 eV can differ, since a flatter band nearby can outweigh that state.", "The rest of the states lies in shells that aren't named, such as most elements' outer s, or in no orbital, as between the atoms. Most metals' empty p shells aren't projected on, so their neighbours' counts and shares take in part of that weight.", "The empty d shell of Ba is projected on for the shares, and not for the counts.", "The d shell of Ba is wide enough to take in part of the neighbours' states, so its weight in the filled states can be too high.", "These states are calculated without spin–orbit coupling, which would split Ba 5p and Te 5p.", "The remaining notes are on the crystal's structure and ground state.", "The gap in r²SCAN+rVV10 is typically 20 to 30% too narrow, by our tests.", "With spin–orbit coupling a gap in r²SCAN+rVV10 is usually too narrow, so it needn't be nearer the real one than the gap without."], "values": {"filled_shells": {"Ba 5p": {"electrons_per_atom": 6.0, "centre_eV": -12.51, "lower_mark_eV": -12.8, "upper_mark_eV": -12.0}, "Te 5s": {"electrons_per_atom": 1.9, "centre_eV": -9.33, "lower_mark_eV": -10.6, "upper_mark_eV": -9.1}, "Te 5p": {"electrons_per_atom": 5.4, "centre_eV": -1.03, "lower_mark_eV": -1.8, "upper_mark_eV": -0.5}, "S 3p": {"electrons_per_atom": 5.5, "centre_eV": -1.26, "lower_mark_eV": -1.8, "upper_mark_eV": -0.8}}, "shares_within_0.3_eV_of_the_valence_band_top_percent": {"Te 5p": 83, "Ba 5d": 9, "S 3p": 5, "the rest": 3}, "shares_within_0.3_eV_of_the_conduction_band_bottom_percent": {"Ba 5d": 95, "Te 5p": 2, "the rest": 3}, "shares_of_the_highest_filled_state_percent": {"Te 5p": 86, "S 3p": 10, "Ba 5d": 3, "the rest": 2}, "shares_of_the_lowest_empty_state_percent": {"Ba 5d": 98, "the rest": 2}}, "structure": {"cell": {"a": 4.831, "b": 6.895, "c": 9.742}, "sites": [["Ba", "1a", 0, 0, 0], ["Ba", "1c", 0, 0, 0.5], ["Ba", "2t", 0.5, 0.5, 0.2701], ["Te", "1e", 0, 0.5, 0], ["Te", "2s", 0.5, 0, 0.2527], ["S", "1g", 0, 0.5, 0.5]], "relaxed_in": "r²SCAN+rVV10", "starting_structure": "a calculated one from the Open Quantum Materials Database"}, "ground_state": {"method": "r²SCAN+rVV10", "program": "our DFT code", "energy_above_hull_meV_per_atom": 41, "magnetic_order": "none"}, "notes_on_the_results": {"notes": ["The highest energy at which Ba 5p holds most of the states is −12.30 eV, and the next band begins 1.45 eV above that.", "The remaining notes are on the crystal's structure and ground state.", "The crystal's relaxation began in space group Pmm2 with 8 atoms in the primitive cell, and ended within 0.03 Å of the higher symmetry of space group Pmmm.", "Another structure of this formula, one from Alexandria in space group P2/c, lies 9 meV per atom below the crystal."]}, "run_times": {"this_property": ["Our DFT code, r²SCAN+rVV10 single point with density of states, 2 runs (8 atoms, 60 k-points, 576-point k-mesh for the density of states): 27 to 33 s each on 16 vCPUs.", "Of these, the runs added for the analysis of the shells (methods run: r²SCAN+rVV10) used 8.8 vCPU-minutes.", "Of these, the runs added for the analysis of the band edges (methods run: r²SCAN+rVV10) used 7.2 vCPU-minutes.", "A calculation may also rest on runs that weren't added for it."]}}